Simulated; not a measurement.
{"material": "R-3c Al₂O₃(0001) on P-6m2 WN(0001)", "what": "A dielectric film's permittivity, and the inverse capacitance of its ideal interface, calculated in r²SCAN+rVV10", "check_against_measurements": "The interface capacitance from this method failed its check against measurements, so it is only an ideal, abrupt interface's and shouldn't be taken for a real device's. On six measured capacitors it did worse than guessing, being about 60 m²/F too low for two of amorphous Al₂O₃, for which sapphire stood in, and from 7 too low to 9 too high for the others. The permittivities were far better than guessing, but also missed the bars that were set beforehand: the static one through a few crystals with soft modes, and the electronic one narrowly.", "cell": {"method": "Both lattices are from r²SCAN+rVV10 in VASP, and the electrode is strained to fit the film. This is the pair's smallest fit, whose faces needn't be those that would grow. The learned potential PET-MAD, with D3's dispersion, relaxed 32 placings and chose the endings and how the two lie. r²SCAN+rVV10 in our DFT code then relaxed the stack to 0.01 eV/Å, within any symmetry that it nearly had, and with the electrode's last 3 Å held where that potential left it. The DFT runs have no spin. It wasn't searched for unstable modes, and nothing tests whether the two would react.", "film": {"bulk_lattice_lengths_A": [4.749, 4.749, 12.952], "atoms": 50, "thickness_between_outer_atoms_A": 20.0, "plane_at_the_interface_before_relaxing": "1 Al"}, "electrode": {"bulk_lattice_lengths_A": [2.845, 2.845, 2.888], "atoms": 24, "thickness_between_outer_atoms_A": 10.0, "plane_at_the_interface_before_relaxing": "3 W", "strain_in_the_plane": "−3.6% and −3.6%"}, "shortest_distance_across": "2.43 Å, from the electrode's W to the film's O"}, "definitions": "The permittivity is along the film's normal. For a film of thickness t, 1/C per area is t/(ε ε₀) plus this one interface's inverse capacitance, and a capacitor's other interface adds its own. t counts from where the film would begin if all its atoms had the density of its middle, and each Å by which that plane is moved into the film adds 11.29/ε m²/F. A negative value only means that the film acts thinner than t. The added oxide thickness is the same quantity in Å of SiO₂. The electrode's imperfect screening is included. A small part of that, the Fermi level's rise within its bands, was worked out from its levels outside the program. Here t counts from 1.34 Å above the electrode's highest atom. Our DFT code's own output counts t from the input's dielectric_boundary, midway between the two sides, and lacks that small part, so it prints another value.", "with_relaxed_ions": {"method": "r²SCAN+rVV10, on 6×6 k-points with 0.15 eV of Gaussian smearing. A charged sheet over the film draws in 3×10¹² electrons per cm², and the values come from a straight line through the potential's change in the film. The ions relax in its field, at 0 K, with the film free along its normal and in shear but clamped in its plane. Constant forces cancel those that the first relaxation left.", "program": "Our DFT code (PAW, 500 eV)", "known_error": "The permittivity was a median of 4% from measurements at room temperature, on 39 crystals, but four of the five measured above 30 came out 18 to 110% too high. The inverse capacitance failed its check, and in trials on about 40 stacks a thicker film, a tighter relaxation or an electrode's finer k-mesh moved it by up to 0.8 m²/F, but for one that then fell into another structure.", "warnings": ["Some of these results are doubtful; see the notes after them."], "errors_from_the_lines_bend_and_any_leak_alone": {"permittivity": 0.2, "inverse_capacitance_m2_per_F": 0.2}, "static_permittivity": 11.3, "inverse_interface_capacitance_m2_per_F": -2.7, "added_oxide_thickness_A": -0.9, "notes_on_the_results": {"warnings": ["The gate stack's results may be inaccurate because the permittivity varies by 1.6% near the middle of the film. Use a thicker film of one material."]}}, "with_frozen_ions": {"method": "r²SCAN+rVV10, on 6×6 k-points with 0.15 eV of Gaussian smearing. A charged sheet over the film draws in 3×10¹² electrons per cm², and the values come from a straight line through the potential's change in the film. The ions are frozen.", "program": "Our DFT code (PAW, 500 eV)", "known_error": "The permittivity was 5% too high on average, against 36 measured crystals. This inverse capacitance wasn't compared with measurements. A k-mesh twice as fine moved it by up to 0.3 m²/F on ten electrodes. VASP repeated it within 0.5 on five of the six stacks that had a value in both codes.", "errors_from_the_lines_bend_and_any_leak_alone": {"permittivity": 0.003, "inverse_capacitance_m2_per_F": 0.04}, "electronic_permittivity": 3.09, "inverse_interface_capacitance_m2_per_F": -1.0, "added_oxide_thickness_A": -0.3}, "bulk_crystal": {"method": "The dielectric response of the film's bulk crystal in r²SCAN+rVV10, along the film's normal, at 0 K and in a fixed cell", "program": "our DFT code", "known_error": "Against measurements, the electronic value was 5% too high on average (41 crystals). The static one was a median of 5% off (43), but up to 60% too high where a mode is soft, and over three times too high in rutile.", "pressure_at_this_lattice_GPa": 0.8, "static_permittivity": 11.2, "electronic_permittivity": 3.08}, "structure": {"about": "As relaxed above. The first 50 atoms are the film's.", "cell_in_the_plane_A": [[4.749, 0.0], [-2.375, 4.113]], "symbols": "Al O O O Al Al O O O Al Al O O O Al Al O O O Al Al O O O Al Al O O O Al Al O O O Al Al O O O Al Al O O O Al Al O O O Al N W N W N W N W N W N W N W N W N W N W N W N W", "positions_A": "0.00 0.00 38.05; 3.18 2.64 37.91; 0.87 1.43 37.91; 3.07 0.04 37.91; 0.00 2.74 37.03; 2.37 1.37 36.76; -0.74 1.46 35.76; 1.48 2.74 35.76; -0.74 4.02 35.76; 2.37 4.11 34.88; 0.00 2.74 34.43; 0.72 1.26 33.58; 0.92 4.11 33.58; 3.11 2.85 33.58; 2.37 1.37 32.75; -2.38 4.11 32.25; 1.65 0.11 31.42; 3.83 1.37 31.42; 1.64 2.63 31.42; 0.00 2.74 30.58; 2.37 1.37 30.09; 0.73 4.00 29.25; -1.46 2.74 29.25; 0.73 1.48 29.25; 2.37 4.11 28.41; 0.00 2.74 27.93; 1.64 2.85 27.09; -0.92 4.11 27.09; 4.02 1.26 27.09; 2.37 1.37 26.25; 0.00 0.00 25.77; 3.10 2.63 24.93; 0.92 1.37 24.93; 3.10 0.11 24.93; 0.00 2.74 24.09; 2.37 1.37 23.60; -0.73 1.48 22.77; 1.45 2.75 22.77; -0.73 4.00 22.77; 2.37 4.11 21.93; 0.00 2.74 21.45; 0.74 1.28 20.59; 3.27 0.00 20.59; 3.11 2.83 20.59; 2.37 1.37 19.61; 0.00 0.00 19.34; 1.56 0.11 18.44; 3.87 1.30 18.44; 1.69 2.70 18.44; 0.00 2.74 18.05; 2.37 1.37 6.00; 3.96 1.37 7.18; 2.37 1.37 8.70; 3.95 1.37 10.13; 2.37 1.37 11.58; -0.79 1.38 13.09; 2.37 1.37 14.53; 3.93 1.34 16.02; 0.00 2.74 6.00; 1.58 2.74 7.18; 0.00 2.74 8.70; 1.58 2.74 10.13; 0.00 2.74 11.59; 1.57 2.74 13.09; 0.00 2.74 14.59; 1.62 2.74 16.02; 2.37 4.11 6.00; 1.58 0.00 7.18; 2.37 4.11 8.70; -0.79 4.11 10.13; 2.37 4.11 11.58; -0.79 4.10 13.09; 4.75 0.00 14.54; 1.56 0.04 16.02"}, "run_times": ["structure search with the learned potential PET-MAD and D3 (74 atoms): 214 s on 16 vCPUs (AMD EPYC).", "r²SCAN+rVV10 relaxation of the stack in our DFT code (74 atoms): 168 s on 16 vCPUs (AMD EPYC).", "r²SCAN+rVV10 gating of the stack with frozen ions in our DFT code (74 atoms): 134 s on 16 vCPUs (AMD EPYC).", "r²SCAN+rVV10 gating of the stack with relaxed ions in our DFT code (74 atoms): 654 s on 16 vCPUs (AMD EPYC).", "r²SCAN+rVV10 dielectric response of the bulk crystal in our DFT code (10 atoms): 32 s on 16 vCPUs (AMD EPYC)."]}